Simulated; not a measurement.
{"material": "amorphous SiO₂/largely crystalline HfO₂ with an oxide layer of 50% Ga and 50% Zr", "family": "dipole layers between amorphous silica and largely crystalline hafnia", "design": {"dopant": "Zr", "codopant": "Ga", "share": 50}, "added_cations_1e14_per_cm2": {"Ga": 3.63, "Zr": 3.63}, "method": "Learned potentials made this structure. NEP89 quenched the two films, and PET-MAD relaxed them, and then, with every mass set to 25 u, melted the middle of the stack at 5000 K, held it at 3200 K for 4.5 ps, cooled it to 1400 K in 9 ps and then to 100 K, and relaxed it. r²SCAN at 500 eV (PAW, Γ point, dipole correction) then relaxed it for up to 12 steps, towards 0.12 eV/Å. Atoms tagged 0 stayed where the potentials put them, and those tagged 2 moved as one body. The undoped stacks' and crystalline oxides' values were calculated beforehand in the DFT code, with the same PAW files. A threshold shift is the vacuum step of a blank, which is the same stack with a layer of HfO₂, less this stack's.", "check_against_measurements": "This method missed its check: for six elements, differences between mean shifts were 0.32 V off, where 0.25 was allowed and predicting no change gives 0.44. That supports a large change's direction, and not its size. The other quantities are unchecked. No measured shift was compared for Ga. No measured shift was compared for Zr.", "limits": "There is no silicon channel, gate metal or fixed charge, and the layer was put at the interface by hand. The potentials have no explicit long-range electrostatics. PET-MAD's energies favour large dipoles more than r²SCAN's do, so it probably exaggerates differences between layers. The slab's free faces can set its gap. The melt's height is fixed by an assumed volume for each oxide, which the added thickness mostly repeats.", "note": "This is one small glass. Its step scatters from glass to glass by 0.6 to 1.2 V, depending on the layer, so only the mean of many is a prediction. A state's shares are as the DFT code divides it among the atoms, and another division would give other shares.", "zero_of_the_shifts": "The blank only adds HfO₂ to HfO₂, which should shift nothing, yet its vacuum step lies 0.26 ± 0.05 V from that of the stack with no layer, for an unknown cause. So the zero of these shifts is unsure by about that much, and those from the blank were mostly more negative than the measured ones.", "threshold_shift_of_all_cells_V": {"mean": 0.006, "standard_error": 0.062, "cells": 125, "mean_from_the_stack_with_no_layer": 0.278}, "r2SCAN": {"vacuum_step_hafnia_less_silica_eV": -1.225, "slab_gap_eV": 4.031, "highest_filled_state_shares": {"O": 0.97, "Si": 0.0, "Hf": 0.03, "Zr": 0.0, "Ga": 0.0}, "lowest_empty_state_shares": {"O": 0.38, "Si": 0.0, "Hf": 0.5, "Zr": 0.12, "Ga": 0.0}, "threshold_shift_V": -0.419, "largest_force_left_eV_per_angstrom": 0.237, "dopants": {"Ga": {"effective_coordination_number": 4.07, "oxygen_bond_angstrom": 1.869, "share_of_its_oxygens_on_Si": 0.13, "share_of_its_oxygens_on_Hf": 0.53}, "Zr": {"effective_coordination_number": 4.56, "oxygen_bond_angstrom": 2.041, "share_of_its_oxygens_on_Si": 0.06, "share_of_its_oxygens_on_Hf": 0.71}}, "Si_O_Si_bridges": 46, "oxygens_on_one_Si": 4, "O_O_bonds": 0}, "structure_from_the_learned_potentials": {"cell_angstrom": [10.5, 10.5, 29.0], "elements": "O O O O O O Si Si Si O O O Si O Si Si Si Si O O O O O Si O O O Si O O Si O O O Si O O O Si O O Si O O O O O Si Si O Si O O O O O Si O O Si O Si O Si Si Si O O Si O O O O Hf Hf O Hf Hf O O Hf O O O Hf O O O O O O O Hf O Hf O O O O O Hf Hf O O O Hf Hf Hf O Hf O Hf O O O Hf O Hf O O O O O Hf O O O O O Hf O O Hf O Hf O O O Hf O O Hf Hf O O O O O Zr Zr Ga O O O Zr O O Zr Ga O O O O O Ga Ga", "tags": "1100110000001101000110000111010110110110110000010000101110000101010101111222211212222121212221212122212221121111211212122121111222121111111122121111111111111111111111", "positions_angstrom": [[0.7, 5.295, 11.879], [3.165, 5.468, 10.706], [2.245, 6.961, 6.001], [9.739, 0.756, 5.214], [10.379, 3.531, 10.166], [7.411, 10.098, 9.91], [4.377, 3.445, 6.782], [8.325, 4.834, 6.563], [2.793, 5.748, 6.929], [3.972, 4.904, 6.15], [1.731, 2.239, 8.852], [9.006, 8.667, 5.542], [5.222, 0.023, 12.257], [10.307, 1.138, 16.183], [6.05, 4.673, 8.79], [7.974, 0.173, 11.342], [5.438, 9.182, 6.618], [8.047, 7.608, 6.339], [8.058, 1.578, 6.985], [4.719, 1.076, 13.406], [3.607, 7.982, 10.435], [2.16, 9.079, 7.752], [0.265, 2.458, 6.791], [9.608, 6.411, 8.574], [4.755, 3.789, 8.342], [6.964, 3.915, 9.935], [1.734, 9.472, 11.986], [0.452, 10.146, 11.248], [3.973, 8.956, 5.943], [8.651, 4.234, 12.024], [6.451, 1.424, 6.863], [8.053, 1.797, 11.184], [2.751, 4.878, 13.377], [10.213, 9.863, 7.421], [9.912, 4.803, 11.053], [2.226, 3.219, 11.35], [1.187, 9.284, 5.344], [5.476, 6.032, 9.522], [2.63, 6.351, 14.105], [9.506, 5.06, 7.675], [9.374, 6.005, 10.121], [2.264, 4.76, 11.836], [5.422, 9.258, 8.262], [1.712, 4.614, 7.401], [3.032, 2.526, 6.668], [6.487, 8.022, 6.212], [5.645, 2.652, 6.151], [3.918, 6.522, 9.742], [9.346, 2.083, 6.125], [3.34, 6.514, 8.242], [2.411, 8.58, 6.216], [6.914, 4.845, 7.409], [2.716, 7.238, 12.762], [8.411, 7.38, 7.948], [0.439, 9.425, 9.84], [9.414, 10.056, 11.797], [1.168, 2.537, 10.338], [0.404, 7.352, 8.345], [8.251, 6.157, 5.626], [1.647, 2.975, 7.423], [6.047, 0.08, 6.059], [3.063, 8.51, 11.892], [5.942, 1.275, 8.396], [7.369, 3.258, 11.365], [10.173, 9.781, 5.8], [5.917, 10.429, 9.31], [8.738, 3.546, 5.641], [4.994, 0.262, 10.635], [0.667, 8.96, 8.365], [6.211, 3.273, 12.447], [0.737, 1.207, 11.094], [4.297, 9.247, 12.637], [5.004, 5.065, 17.364], [2.104, 4.458, 22.253], [9.101, 4.452, 22.26], [0.352, 0.316, 21.962], [0.357, 7.041, 23.355], [7.357, 7.272, 19.793], [0.738, 8.725, 17.432], [7.355, 5.567, 21.975], [7.036, 5.27, 16.788], [7.355, 0.318, 21.969], [5.606, 5.897, 23.786], [0.336, 3.038, 21.771], [3.853, 1.788, 23.354], [7.336, 5.532, 18.865], [2.102, 0.648, 23.772], [2.36, 1.474, 16.361], [5.601, 3.086, 23.739], [0.402, 0.381, 18.717], [2.112, 8.341, 23.718], [3.871, 8.29, 21.766], [0.348, 1.789, 23.354], [2.087, 9.147, 20.178], [3.862, 7.043, 23.354], [7.059, 4.183, 14.953], [9.108, 8.338, 23.732], [7.55, 3.245, 17.53], [2.108, 5.901, 23.778], [2.096, 3.088, 23.721], [5.608, 9.703, 22.25], [0.228, 8.921, 19.437], [9.104, 0.643, 23.779], [3.857, 0.318, 21.96], [5.612, 8.339, 23.729], [7.356, 0.192, 19.333], [4.005, 8.754, 19.611], [5.607, 4.452, 22.262], [1.041, 6.232, 17.367], [3.925, 1.757, 19.697], [7.438, 1.49, 14.617], [4.128, 5.377, 19.208], [5.599, 0.643, 23.777], [3.438, 7.325, 18.289], [2.11, 5.161, 19.912], [7.351, 1.789, 23.362], [3.858, 0.044, 18.693], [9.103, 9.702, 22.252], [9.042, 5.618, 16.865], [9.11, 5.896, 23.783], [3.861, 3.039, 21.773], [7.642, 0.38, 17.353], [3.859, 5.565, 21.97], [7.094, 8.972, 16.392], [6.682, 7.08, 16.164], [5.53, 4.297, 20.198], [2.052, 1.765, 20.274], [9.095, 3.086, 23.737], [7.349, 3.036, 21.776], [2.106, 9.707, 22.246], [8.899, 8.737, 15.664], [0.354, 5.564, 21.969], [2.418, 7.588, 16.583], [8.663, 1.729, 19.702], [0.196, 2.128, 19.757], [8.96, 9.606, 20.175], [9.289, 4.222, 20.118], [5.329, 6.991, 19.875], [3.94, 0.479, 15.313], [6.062, 1.762, 19.582], [0.351, 8.289, 21.769], [7.36, 7.043, 23.361], [7.377, 3.443, 19.551], [7.361, 8.287, 21.771], [0.409, 3.366, 18.15], [3.68, 6.727, 15.253], [2.441, 4.19, 15.924], [5.762, 9.635, 20.227], [8.404, 1.891, 16.202], [0.255, 5.42, 18.968], [1.13, 0.029, 16.914], [9.67, 7.096, 19.478], [4.819, 2.417, 15.582], [9.165, 6.217, 14.061], [0.944, 3.012, 16.212], [7.236, 8.622, 18.392], [1.259, 6.868, 14.862], [9.852, 7.001, 15.71], [3.998, 3.65, 16.668], [6.823, 10.275, 12.425], [5.395, 9.895, 15.85], [2.543, 9.522, 15.826], [9.792, 3.394, 15.053], [3.662, 3.269, 18.471], [6.067, 2.625, 14.167], [8.676, 4.52, 14.099]]}, "structure_after_r2SCAN": {"cell_angstrom": [10.5, 10.5, 29.0], "elements": "O O O O O O Si Si Si O O O Si O Si Si Si Si O O O O O Si O O O Si O O Si O O O Si O O O Si O O Si O O O O O Si Si O Si O O O O O Si O O Si O Si O Si Si Si O O Si O O O O Hf Hf O Hf Hf O O Hf O O O Hf O O O O O O O Hf O Hf O O O O O Hf Hf O O O Hf Hf Hf O Hf O Hf O O O Hf O Hf O O O O O Hf O O O O O Hf O O Hf O Hf O O O Hf O O Hf Hf O O O O O Zr Zr Ga O O O Zr O O Zr Ga O O O O O Ga Ga", "tags": "1100110000001101000110000111010110110110110000010000101110000101010101111222211212222121212221212122212221121111211212122121111222121111111122121111111111111111111111", "positions_angstrom": [[0.746, 5.254, 11.818], [3.218, 5.423, 10.677], [2.245, 6.961, 6.001], [9.739, 0.756, 5.214], [10.416, 3.543, 10.081], [7.418, 10.089, 9.896], [4.377, 3.445, 6.782], [8.325, 4.834, 6.563], [2.793, 5.748, 6.929], [3.972, 4.904, 6.15], [1.731, 2.239, 8.852], [9.006, 8.667, 5.542], [5.222, -0.059, 12.244], [10.69, 1.383, 16.148], [6.05, 4.673, 8.79], [7.968, 0.144, 11.343], [5.438, 9.182, 6.618], [8.047, 7.608, 6.339], [8.058, 1.578, 6.985], [4.706, 0.989, 13.372], [3.568, 7.968, 10.38], [2.16, 9.079, 7.752], [0.265, 2.458, 6.791], [9.608, 6.411, 8.574], [4.755, 3.789, 8.342], [6.996, 3.908, 9.9], [1.752, 9.503, 11.954], [0.445, 10.155, 11.244], [3.973, 8.956, 5.943], [8.734, 4.191, 11.95], [6.451, 1.424, 6.863], [8.032, 1.771, 11.18], [2.794, 4.884, 13.343], [10.213, 9.863, 7.421], [9.953, 4.796, 10.988], [2.249, 3.186, 11.34], [1.187, 9.284, 5.344], [5.495, 6.038, 9.511], [2.725, 6.377, 14.042], [9.506, 5.06, 7.675], [9.387, 6.018, 10.114], [2.306, 4.735, 11.804], [5.422, 9.258, 8.262], [1.712, 4.614, 7.401], [3.032, 2.526, 6.668], [6.487, 8.022, 6.212], [5.645, 2.652, 6.151], [3.934, 6.513, 9.728], [9.346, 2.083, 6.125], [3.34, 6.514, 8.242], [2.411, 8.58, 6.216], [6.914, 4.845, 7.409], [2.601, 7.212, 12.662], [8.411, 7.38, 7.948], [0.439, 9.444, 9.83], [9.412, 10.032, 11.793], [1.173, 2.529, 10.332], [0.404, 7.352, 8.345], [8.251, 6.157, 5.626], [1.647, 2.975, 7.423], [6.047, 0.08, 6.059], [3.044, 8.493, 11.842], [5.942, 1.275, 8.396], [7.418, 3.262, 11.327], [10.173, 9.781, 5.8], [5.923, 10.426, 9.308], [8.738, 3.546, 5.641], [5.001, 0.241, 10.63], [0.667, 8.96, 8.365], [6.257, 3.347, 12.411], [0.688, 1.222, 11.09], [4.336, 9.126, 12.562], [5.606, 5.309, 17.127], [2.784, 4.649, 22.063], [9.781, 4.643, 22.069], [1.032, 0.508, 21.771], [1.037, 7.232, 23.164], [8.061, 7.521, 19.591], [1.047, 8.837, 17.234], [8.035, 5.758, 21.784], [7.684, 5.451, 16.648], [8.035, 0.509, 21.778], [6.286, 6.089, 23.595], [1.016, 3.229, 21.58], [4.533, 1.98, 23.164], [8.024, 5.767, 18.622], [2.782, 0.84, 23.581], [2.706, 1.698, 16.22], [6.28, 3.277, 23.548], [1.042, 0.494, 18.569], [2.792, 8.532, 23.527], [4.551, 8.482, 21.576], [1.028, 1.981, 23.163], [2.741, 9.292, 19.955], [4.542, 7.235, 23.164], [7.577, 4.24, 14.858], [9.788, 8.53, 23.541], [8.166, 3.45, 17.364], [2.788, 6.093, 23.587], [2.775, 3.279, 23.53], [6.287, 9.894, 22.06], [0.844, 9.015, 19.26], [9.784, 0.834, 23.589], [4.536, 0.509, 21.769], [6.292, 8.531, 23.539], [7.998, 0.392, 19.145], [4.656, 8.97, 19.372], [6.286, 4.644, 22.072], [1.76, 6.4, 17.634], [4.592, 1.985, 19.531], [7.731, 1.549, 14.442], [4.805, 5.621, 19.026], [6.278, 0.834, 23.587], [4.085, 7.578, 18.036], [2.878, 5.26, 19.916], [8.031, 1.981, 23.171], [4.552, 0.287, 18.482], [9.783, 9.894, 22.062], [9.664, 5.653, 16.274], [9.79, 6.087, 23.593], [4.541, 3.23, 21.583], [8.091, 0.633, 17.153], [4.539, 5.756, 21.779], [7.617, 9.316, 16.168], [7.688, 7.305, 15.888], [6.214, 4.526, 19.99], [2.734, 1.883, 20.134], [9.774, 3.278, 23.547], [8.029, 3.227, 21.586], [2.785, 9.898, 22.056], [9.303, 9.247, 15.174], [1.033, 5.755, 21.778], [2.763, 7.723, 16.495], [9.32, 1.907, 19.514], [0.878, 2.21, 19.59], [9.603, 9.763, 19.976], [9.873, 4.43, 19.991], [5.996, 7.205, 19.641], [4.332, 0.634, 15.336], [6.719, 1.959, 19.448], [1.031, 8.48, 21.578], [8.039, 7.234, 23.17], [8.032, 3.632, 19.386], [8.041, 8.479, 21.581], [1.056, 3.574, 18.107], [3.89, 6.865, 15.024], [2.899, 4.405, 15.878], [6.446, 9.806, 20.029], [8.833, 2.12, 15.918], [0.993, 5.539, 19.133], [1.492, 0.183, 16.726], [10.248, 7.223, 19.432], [5.242, 2.574, 15.508], [9.37, 6.391, 13.532], [1.371, 3.257, 16.091], [7.914, 8.826, 18.141], [1.428, 6.896, 14.927], [9.87, 7.314, 15.164], [4.503, 3.916, 16.525], [6.826, 10.21, 12.416], [5.796, 9.949, 15.709], [2.916, 9.699, 15.787], [10.267, 3.448, 14.732], [4.309, 3.496, 18.32], [6.447, 2.809, 14.121], [9.151, 4.664, 13.945]]}, "run_times": ["melt and quench of 2 cells with the learned potential PET-MAD, 64 runs (166 atoms): 2,154 to 4,766 s each on 4 vCPUs (AMD EPYC, Intel Xeon).", "r²SCAN relaxation, 128 runs (166 atoms): 99 to 749 s each on 16 vCPUs (AMD EPYC, Intel Xeon).", "HSE06 single point, 4 runs (166 atoms): 464 to 892 s each on 16 vCPUs (AMD EPYC, Intel Xeon)."]}